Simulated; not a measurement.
{"subject": "a clean grain boundary", "material": "Ag (fcc)", "boundary": "Σ17 (530)[001] symmetric tilt boundary", "method": "Plane-wave PAW DFT in our DFT code, at 0 K, without vibrations or spin–orbit coupling. The cell is a periodic bicrystal of 72 atoms, with two equivalent boundaries about 13 Å apart. r²SCAN relaxed its atoms (to 0.01 eV/Å, from a shaken start in place of the program's test for saddles) and its third vector, with the other two held at r²SCAN's bulk lattice. The boundary's energy is the bicrystal's excess over the perfect crystal, on the same k-points in the plane. The work of separation is the energy to part one boundary into two faces in the same repeat, so it has no plastic work and no larger reconstruction. The faces are as the cut leaves them, and may keep part of the boundary. r²SCAN relaxed the faces on a coarser mesh, and their energy is on the bicrystal's. The values in PBEsol and RPBE are single points on r²SCAN's structures, scaled evenly to each method's own bulk volume. The bicrystal's mesh has 72 k-points, a Gaussian smearing of 0.15 eV is extrapolated to none, and the smooth cutoff's middle is 450 eV in r²SCAN, 450 eV in PBEsol and 450 eV in RPBE. The search for lower electronic states was on for these energies.", "search": "Potentials only proposed the structures. 842 trials, many with annealing, varied the grains' slide and the boundary's number of atoms, in repeats of up to 2 coincidence cells. Most ran on the learned potential NEP89, and the learned potential PET-MAD ranked the best. The first two searches, which were independent, ended on the same energy. r²SCAN relaxed 5 candidates, and this is the lowest that ended soundly, or the simplest within 0.003 J/m² plus 0.7% of it. The cut is the weakest that the potential found among 55 flat and wavy ones, with the two weakest compared in r²SCAN.", "lab_check": "This sort missed its lab check, of clean boundaries in metals. The median of three of our higher-energy boundaries stood for a polycrystal. The energies were measured hot, and ours are at 0 K. Works of separation are unchecked.", "our_tests": "These are of samples from all our crystals. Of 62 boundaries searched again, about three times as long and from other seeds, 4 fell by 3 to 5% in energy and no other by over 1%. In 30, grains 1.7 times as thick changed the energy by 1.3% on average (at most 6.5%), and the excess volume by 0.03 Å (10% of its mean). Relaxing 13 again, with no symmetry and the program's own tolerances and test for saddles, left 12 within 0.5%, while one grain of the other transformed. On six, VASP's r²SCAN was within 3% of our DFT code's in the work of separation, and in the energy within 4%, or 0.003 J/m² for a twin of 0.02.", "geometry": {"relation": "The upper grain is the lower one turned by 180° about the boundary's normal.", "disorientation_deg": 28.1, "lower_grain's_directions": {"x": "[001]", "y": "[3-50]"}, "r²SCAN_lattice_constants_A": [4.105, 4.105, 4.105], "in_series": ["symmetric tilt about [001], at 61.9° (the tilt angle, which is 0° on (100))"]}, "boundary_energy_J_m2": {"r²SCAN": 0.537, "PBEsol": 0.641, "RPBE": 0.424}, "work_of_separation_J_m2": {"r²SCAN": 1.68, "PBEsol": 1.83, "RPBE": 0.96}, "agreement": "The methods agree on the sign of the boundary's energy, and span 40% of r²SCAN's value. The methods agree on the sign of the work of separation, and span 52% of r²SCAN's value.", "r²SCAN_plain_faces": {"about": "r²SCAN relaxed the perfect crystal's slab, 14 Å thick or more and in its smallest repeat, at the flat cut on this plane that the potential found weakest. Where the grains' planes differ, it's the mean of their two slabs. The work to those faces is the work of that cleaving less the boundary's energy.", "work_of_cleaving_the_perfect_crystal_J_m2": 2.23, "work_of_separation_to_those_faces_J_m2": 1.69}, "r²SCAN_form": {"about": "A bond joins atoms within 3.5 Å. An atom is disturbed if its nearest shells, of twelve or more atoms, lie, as a root mean square, over a tenth of the shortest bond from their places in either grain. A hole's radius is the distance from its middle to the nearest nucleus. Counts are for one boundary.", "excess_volume_A3_per_A2": 0.31, "repeat_in_coincidence_cells": 1, "repeat's_area_A2": 49.1, "the_boundary's_plane_is": "a glide plane", "disturbed_atoms_per_nm2": 24.4, "net_bonds_missing_per_nm2": 12.2, "bonds_cut_in_separation_per_nm2": 40.7, "shortest_distances_A": {"bicrystal": {"Ag–Ag": 2.63}, "bulk": {"Ag–Ag": 2.9}}, "roomiest_hole's_radius_A": {"bicrystal": 2.24, "bulk": 2.05}}, "r²SCAN_sites": {"about": "The 12 most disturbed of the boundary's unlike sites, and then the bulk's.", "columns": ["element", "height_over_the_boundary_A", "in_each_repeat", "bonds", "shortest_bond_A", "mean_bond_A", "voronoi_volume_A3", "bader_charge_e"], "rows": [["Ag", 0.61, 2, 10, 2.63, 2.84, 17.2, -0.04], ["Ag", 0.68, 2, 13, 2.94, 3.06, 19.9, 0.03], ["Ag", 2.0, 2, 10, 2.63, 2.83, 17.5, -0.03], ["Ag", 0.75, 2, 11, 2.82, 2.9, 18.1, -0.01], ["Ag", 1.22, 2, 11, 2.79, 2.95, 19.3, 0.02], ["Ag", 2.68, 2, 11, 2.78, 2.92, 18.6, 0.01], ["Ag", 2.11, 2, 12, 2.78, 2.92, 17.5, -0.01], ["Ag", 2.37, 2, 12, 2.86, 2.93, 17.7, 0.01], ["Ag", 3.23, 2, 12, 2.71, 2.91, 17.3, 0.0], ["Ag", 3.75, 2, 12, 2.83, 2.93, 17.6, 0.01], ["Ag", 4.65, 2, 12, 2.74, 2.9, 17.2, 0.0], ["Ag", 3.58, 2, 12, 2.82, 2.9, 17.2, 0.0], ["Ag", "bulk", null, 12, 2.9, 2.9, 17.3, 0.0]]}, "r²SCAN_other_forms": [{"repeat_in_coincidence_cells": 2, "boundary_energy_J_m2": 0.537, "excess_volume_A3_per_A2": 0.35}, {"repeat_in_coincidence_cells": 2, "boundary_energy_J_m2": 0.557, "excess_volume_A3_per_A2": 0.37}], "r²SCAN_structure": {"about": "The relaxed bicrystal, in Cartesian Å. One boundary lies at z = 12.99, and the other at about 0.", "cell": [[4.105, 0.0, 0.0], [0.0, 11.968, 0.0], [0.0, 0.0, 25.97]], "atoms": ["Ag 3.08 5.22 0.61", "Ag 3.08 8.24 0.68", "Ag 1.03 0.61 0.75", "Ag 1.03 3.44 1.22", "Ag 3.08 10.86 2.00", "Ag 1.03 6.36 2.11", "Ag 3.08 1.77 2.37", "Ag 1.03 9.12 2.68", "Ag 3.08 4.53 3.23", "Ag 1.03 0.00 3.58", "Ag 3.08 7.42 3.75", "Ag 1.03 2.80 4.17", "Ag 3.08 10.18 4.65", "Ag 1.03 5.64 4.90", "Ag 3.08 1.06 5.26", "Ag 1.03 8.45 5.56", "Ag 3.08 3.86 5.99", "Ag 1.03 11.25 6.39", "Ag 3.08 6.70 6.60", "Ag 1.03 2.12 7.00", "Ag 3.08 9.50 7.43", "Ag 1.03 4.92 7.72", "Ag 3.08 0.35 8.09", "Ag 1.03 7.77 8.33", "Ag 3.08 3.18 8.82", "Ag 1.03 10.53 9.24", "Ag 3.08 5.98 9.40", "Ag 1.03 1.46 9.75", "Ag 3.08 8.83 10.31", "Ag 1.03 4.21 10.62", "Ag 3.08 11.59 10.88", "Ag 1.03 7.09 10.99", "Ag 3.08 2.55 11.76", "Ag 3.08 5.38 12.23", "Ag 1.03 9.71 12.31", "Ag 1.03 0.76 12.37", "Ag 1.03 6.74 13.60", "Ag 1.03 3.73 13.66", "Ag 3.08 11.36 13.74", "Ag 3.08 8.53 14.21", "Ag 1.03 1.10 14.98", "Ag 3.08 5.60 15.09", "Ag 1.03 10.20 15.35", "Ag 3.08 2.85 15.66", "Ag 1.03 7.44 16.22", "Ag 3.08 11.97 16.57", "Ag 1.03 4.54 16.73", "Ag 3.08 9.17 17.15", "Ag 1.03 1.79 17.64", "Ag 3.08 6.33 17.88", "Ag 1.03 10.91 18.25", "Ag 3.08 3.52 18.54", "Ag 1.03 8.10 18.97", "Ag 3.08 0.72 19.37", "Ag 1.03 5.27 19.58", "Ag 3.08 9.85 19.98", "Ag 1.03 2.46 20.41", "Ag 3.08 7.04 20.71", "Ag 1.03 11.62 21.07", "Ag 3.08 4.20 21.32", "Ag 1.03 8.78 21.80", "Ag 3.08 1.44 22.22", "Ag 1.03 5.99 22.39", "Ag 3.08 10.51 22.74", "Ag 1.03 3.14 23.29", "Ag 3.08 7.75 23.60", "Ag 1.03 0.38 23.86", "Ag 3.08 4.88 23.97", "Ag 1.03 9.42 24.75", "Ag 1.03 6.59 25.22", "Ag 3.08 2.26 25.29", "Ag 3.08 11.21 25.36"]}, "run_times": ["search for the boundary's low forms, on the learned potential NEP89 (in LAMMPS) and the learned potential PET-MAD, 2 runs: 294 to 296 s each on 16 vCPUs (AMD EPYC).", "r²SCAN relaxation of the bulk, in our DFT code (1 atoms): 17 s on 16 vCPUs (AMD EPYC).", "r²SCAN relaxation of one form of the boundary, with single points of it and of the perfect crystal, in our DFT code, 3 runs (70 to 72 atoms): 237 to 962 s each on 16 vCPUs (AMD EPYC, Intel Xeon).", "r²SCAN relaxation of one form of the boundary, with single points of it and of the perfect crystal, in our DFT code (142 atoms): 437 s on 32 vCPUs (AMD EPYC).", "r²SCAN relaxation of one form of the boundary, with single points of it and of the perfect crystal, in our DFT code (146 atoms): 37 s on one H100.", "r²SCAN single points of the bicrystal and the perfect crystal, in our DFT code, 3 runs (72 to 146 atoms): 51 to 89 s each on one H100.", "search for the weakest cut, on the learned potential PET-MAD (72 atoms): 55 s on 16 vCPUs (AMD EPYC).", "r²SCAN relaxation and single point of the cleaved cell, in our DFT code, 2 runs (72 atoms): 1,077 to 2,453 s each on 16 vCPUs (AMD EPYC, Intel Xeon).", "PBEsol relaxation of the bulk, in our DFT code (1 atoms): 20 s on 16 vCPUs (AMD EPYC).", "PBEsol single points of the bicrystal and the perfect crystal, in our DFT code (72 atoms): 35 s on one H100.", "PBEsol single point of the cleaved cell, in our DFT code (72 atoms): 33 s on one H100.", "RPBE relaxation of the bulk, in our DFT code (1 atoms): 13 s on 16 vCPUs (AMD EPYC).", "RPBE single points of the bicrystal and the perfect crystal, in our DFT code (72 atoms): 31 s on one H100.", "RPBE single point of the cleaved cell, in our DFT code (72 atoms): 20 s on one H100.", "search for the perfect crystal's weakest flat cut, on the learned potential PET-MAD (40 atoms): 27 s on 8 vCPUs (AMD EPYC).", "r²SCAN relaxation and single point of the cleaved cell, in our DFT code (40 atoms): 37 s on one H100."]}